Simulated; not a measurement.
{"formula": "C28H22N8O6", "space_group": "P-1", "property": "orbital make-up of the electronic states", "method": {"name": "r²SCAN+rVV10, with Löwdin's projections of the states", "program": "our DFT code", "known_error": "In our tests on 61 crystals, our DFT code and VASP agreed within 0.05 eV on a centre and 1 point on a share nine times in ten, but another choice of orbitals often changes a share by 10 to 60% of itself, and typically moves a centre by 0.1 eV, or by 0.3 for an early metal's d and 0.7 for a metal's p."}, "notes": ["Our DFT code projects the states on free atoms' orbitals, made orthogonal by Löwdin's method, and our own script averages over energy, so counts and shares are approximate.", "A shell's centre is the mean energy of the middle 80% of its filled states, over all its element's atoms, and its marks are the means around their 10% and 90% points. Its count includes its share of the bonds, so a formally empty shell has one too.", "What a shell has below the lowest energy that is counted, as in the 2s bands of N, O and F, is left out, so its count can be short.", "Energies are from the valence-band top, and states are counted down to −12 eV. A shell may have gaps between its marks, so its centre is a mean and needn't be a level. Weight in a distant band can pull a mark far out, and the centre too.", "The shares of the highest filled and the lowest empty state are means over any states that are degenerate with them. Those within 0.3 eV can differ, since a flatter band nearby can outweigh that state.", "The rest of the states lies in shells that aren't named, such as most elements' outer s, or in no orbital, as between the atoms.", "The remaining notes are on the crystal's structure and ground state.", "In a crystal of molecules, the gap in r²SCAN+rVV10 was typically 35 to 45% narrower than by G₀W₀ in our tests."], "values": {"filled_shells": {"C 2p": {"electrons_per_atom": 2.7, "centre_eV": -4.87, "lower_mark_eV": -10.0, "upper_mark_eV": -0.8}, "H 1s": {"electrons_per_atom": 0.7, "centre_eV": -5.46, "lower_mark_eV": -9.8, "upper_mark_eV": -2.5}, "O 2p": {"electrons_per_atom": 4.6, "centre_eV": -4.09, "lower_mark_eV": -9.0, "upper_mark_eV": -0.4}, "N 2p": {"electrons_per_atom": 3.5, "centre_eV": -3.48, "lower_mark_eV": -9.4, "upper_mark_eV": -0.4}}, "shares_within_0.3_eV_of_the_valence_band_top_percent": {"O 2p": 38, "C 2p": 28, "N 2p": 26, "H 1s": 2, "the rest": 6}, "shares_within_0.3_eV_of_the_conduction_band_bottom_percent": {"C 2p": 64, "N 2p": 25, "O 2p": 8, "the rest": 3}, "shares_of_the_highest_filled_state_percent": {"N 2p": 50, "C 2p": 21, "O 2p": 12, "H 1s": 3, "the rest": 14}, "shares_of_the_lowest_empty_state_percent": {"C 2p": 65, "N 2p": 24, "O 2p": 8, "the rest": 3}}, "structure": {"cell": {"a": 6.309, "b": 9.444, "c": 10.493, "alpha": 96.9, "beta": 102.48, "gamma": 95.67}, "sites": [["C", "2i", 0.0513, 0.3947, 0.3738], ["C", "2i", 0.0796, 0.1792, 0.4717], ["C", "2i", 0.0983, 0.1239, 0.8109], ["C", "2i", 0.1209, 0.8542, 0.2224], ["C", "2i", 0.1474, 0.9966, 0.857], ["C", "2i", 0.1551, 0.5195, 0.333], ["C", "2i", 0.181, 0.3014, 0.4377], ["C", "2i", 0.1756, 0.6355, 0.6485], ["C", "2i", 0.1863, 0.7224, 0.2667], ["C", "2i", 0.2161, 0.0852, 0.1646], ["C", "2i", 0.2601, 0.7606, 0.6102], ["C", "2i", 0.2814, 0.9615, 0.2103], ["C", "2i", 0.313, 0.6478, 0.9662], ["C", "2i", 0.3779, 0.4999, 0.9769], ["H", "2i", 0.0629, 0.7493, 0.9193], ["H", "2i", 0.1752, 0.1027, 0.5196], ["H", "2i", 0.2293, 0.2035, 0.8038], ["H", "2i", 0.285, 0.5643, 0.6929], ["H", "2i", 0.3153, 0.9753, 0.8881], ["H", "2i", 0.3182, 0.4365, 0.8789], ["H", "2i", 0.3344, 0.17, 0.1505], ["H", "2i", 0.3572, 0.3265, 0.4626], ["H", "2i", 0.2865, 0.4485, 0.04], ["H", "2i", 0.4359, 0.7886, 0.6276], ["H", "2i", 0.4526, 0.9472, 0.2365], ["O", "2i", 0.0359, 0.6246, 0.2935], ["O", "2i", 0.0985, 0.6488, 0.9417], ["O", "2i", 0.4429, 0.7555, 0.9754], ["N", "2i", 0.0054, 0.1058, 0.1311], ["N", "2i", 0.1381, 0.8532, 0.5525], ["N", "2i", 0.3595, 0.5486, 0.3289], ["N", "2i", 0.38, 0.6806, 0.2861]], "relaxed_in": "r²SCAN+rVV10", "starting_structure": "a measured one from the Crystallography Open Database"}, "ground_state": {"method": "r²SCAN+rVV10", "program": "our DFT code", "energy_above_hull_meV_per_atom": 260, "magnetic_order": "none"}, "notes_on_the_results": {"notes": ["The remaining notes are on the crystal's structure and ground state.", "Its volume ends 8% smaller than in the measured structure from which it began. The calculation leaves out thermal and zero-point expansion."]}, "run_times": {"this_property": ["Our DFT code, r²SCAN+rVV10 single point with density of states (64 atoms, 36 k-points, 324-point k-mesh for the density of states): 2.9 min on 16 vCPUs (Intel Xeon)."]}}